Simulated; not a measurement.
{"material": "amorphous Si₃N₄ on 4H-SiC", "family": "amorphous insulators on GaN and silicon carbide", "design": {"channel": "4H-SiC", "host": "Si", "guest": "Si", "share": 0.4, "nitrogen": 1}, "what": "one periodic stack of amorphous Si₃N₄ and 4H-SiC(0001), with two interfaces", "formula": "C120H24N80Si174", "method": "Quenched from the melt with the learned potential PET-MAD, and partly relaxed in r²SCAN with the channel's inner planes held. The barriers use this stack's line-up, HSE06 edges for the channel, and dielectric-dependent PBE0 edges for the vibrating glass. The channel is two mirrored halves, whose backs are capped with hydrogen and face each other across a gap.", "check_against_measurements": {"summary": "Barriers for holes were compared with 18 photoemission values from three groups, mostly of simple oxides on GaN. A change of insulator within one group's values was 0.63 eV off, against 1.03 eV for predicting no change, but among the metal oxides alone it was hardly better than predicting no change. Barriers for electrons failed the same check (1.6 eV off, no better than no change), and oxynitrides, the interface's own dipole and the other properties are unchecked.", "properties": {"barrier for holes": {"bar": "missed, with an error in a change of 0.63 eV, where 0.5 was allowed and predicting no change gives 1.03", "least_change_taken_as_resolved": "0.65 eV"}}, "failed": {"barrier for electrons": "an error in a change of 1.63 eV, against a bar of 0.50 and 1.60 for predicting no change"}}, "known_limit": "Against 12 measured cases on GaN and SiC, ten of this method's conduction edges were within about 0.8 eV, as often high as low. MgO's was about 3 eV too low, and that of an oxide of Al and Ti 1.5 eV too high. So a change in the barrier for electrons between insulators was no better than predicting none.", "caveats": ["By our own rule, a cell is partly crystallised if its cations' strongest Bragg peak is over half a perfect crystal's. Glassy ones have 0.15 to 0.4 of it, and some lie between.", "The hybrid's gaps of these glasses can miss those of real films by about 2 eV either way. Silica's is 9.9 eV against a measured 8.9 (Afanas'ev and Stesmans, 2000), and MgO's barriers on GaN are 2.3 eV for holes and 0.1 for electrons, against a measured 1.2 and 2.8 (Supardan and colleagues, 2019)."], "quench_ps": 13.8, "partly_crystallised": false, "strongest_bragg_peak_of_the_cations": 0.278, "barriers_ev": {"electrons": 1.181, "holes": 0.337}, "r2scan_gap_at_one_k_point_ev": 0.024, "largest_force_left_ev_angstrom": 0.591, "structure_from_learned_potential": {"lattice_angstrom": [[9.228, 5.328, 0.0], [-9.228, 5.328, 0.0], [0.0, 0.0, 45.062]], "sites_fractional": [["Si", 0.0002, 0.5047, 0.6047], ["Si", 0.1721, 0.8423, 0.6075], ["Si", 0.0051, 0.0043, 0.6101], ["Si", 0.164, 0.3395, 0.609], ["Si", 0.3352, 0.6757, 0.6094], ["Si", 0.3342, 0.1702, 0.6082], ["Si", 0.4959, 0.4999, 0.6095], ["Si", 0.6754, 0.8381, 0.6115], ["Si", 0.5125, 0.0091, 0.6113], ["Si", 0.6646, 0.3312, 0.6096], ["Si", 0.8376, 0.6694, 0.6091], ["Si", 0.8356, 0.1718, 0.6066], ["C", 0.17, 0.6743, 0.5933], ["C", 0.3411, 0.0063, 0.5948], ["C", 0.1678, 0.172, 0.595], ["C", 0.3333, 0.5059, 0.5946], ["C", 0.5067, 0.8392, 0.5962], ["C", 0.5013, 0.3366, 0.5946], ["C", 0.6673, 0.6668, 0.5959], ["C", 0.8387, 0.0049, 0.5947], ["C", 0.6696, 0.1713, 0.5931], ["C", 0.8294, 0.5006, 0.5938], ["C", 0.0023, 0.8378, 0.5933], ["C", 0.0013, 0.337, 0.5925], ["Si", 0.1678, 0.6684, 0.552], ["Si", 0.3354, 0.001, 0.5528], ["Si", 0.1663, 0.1673, 0.5529], ["Si", 0.3334, 0.5011, 0.5529], ["Si", 0.5017, 0.8349, 0.5536], ["Si", 0.5005, 0.3341, 0.5528], ["Si", 0.6667, 0.6667, 0.5535], ["Si", 0.8344, 0.0002, 0.553], ["Si", 0.6662, 0.1669, 0.5521], ["Si", 0.8315, 0.4998, 0.5523], ["Si", 0.9999, 0.8341, 0.5524], ["Si", 0.0004, 0.3334, 0.5517], ["C", 0.1667, 0.5, 0.5384], ["C", 0.3333, 0.8333, 0.5384], ["C", 0.1667, 1.0, 0.5384], ["C", 0.3333, 0.3333, 0.5384], ["C", 0.5, 0.6667, 0.5384], ["C", 0.5, 0.1667, 0.5384], ["C", 0.6667, 0.5, 0.5384], ["C", 0.8333, 0.8333, 0.5384], ["C", 0.6667, 1.0, 0.5384], ["C", 0.8333, 0.3333, 0.5384], ["C", 0.0, 0.6667, 0.5384], ["C", 0.0, 0.1667, 0.5384], ["Si", 0.1667, 0.5, 0.4964], ["Si", 0.3333, 0.8333, 0.4964], ["Si", 0.1667, 1.0, 0.4964], ["Si", 0.3333, 0.3333, 0.4964], ["Si", 0.5, 0.6667, 0.4964], ["Si", 0.5, 0.1667, 0.4964], ["Si", 0.6667, 0.5, 0.4964], ["Si", 0.8333, 0.8333, 0.4964], ["Si", 0.6667, 1.0, 0.4964], ["Si", 0.8333, 0.3333, 0.4964], ["Si", 0.0, 0.6667, 0.4964], ["Si", 0.0, 0.1667, 0.4964], ["C", 0.1667, 0.6667, 0.4824], ["C", 0.3333, 0.0, 0.4824], ["C", 0.1667, 0.1667, 0.4824], ["C", 0.3333, 0.5, 0.4824], ["C", 0.5, 0.8333, 0.4824], ["C", 0.5, 0.3333, 0.4824], ["C", 0.6667, 0.6667, 0.4824], ["C", 0.8333, 0.0, 0.4824], ["C", 0.6667, 0.1667, 0.4824], ["C", 0.8333, 0.5, 0.4824], ["C", 0.0, 0.8333, 0.4824], ["C", 0.0, 0.3333, 0.4824], ["Si", 0.1667, 0.6667, 0.4405], ["Si", 0.3333, 0.0, 0.4405], ["Si", 0.1667, 0.1667, 0.4405], ["Si", 0.3333, 0.5, 0.4405], ["Si", 0.5, 0.8333, 0.4405], ["Si", 0.5, 0.3333, 0.4405], ["Si", 0.6667, 0.6667, 0.4405], ["Si", 0.8333, 0.0, 0.4405], ["Si", 0.6667, 0.1667, 0.4405], ["Si", 0.8333, 0.5, 0.4405], ["Si", 0.0, 0.8333, 0.4405], ["Si", 0.0, 0.3333, 0.4405], ["C", 1.0, 0.5, 0.4267], ["C", 0.1667, 0.8333, 0.4267], ["C", 0.0, 0.0, 0.4267], ["C", 0.1667, 0.3333, 0.4267], ["C", 0.3333, 0.6667, 0.4267], ["C", 0.3333, 0.1667, 0.4267], ["C", 0.5, 0.5, 0.4267], ["C", 0.6667, 0.8333, 0.4267], ["C", 0.5, 1.0, 0.4267], ["C", 0.6667, 0.3333, 0.4267], ["C", 0.8333, 0.6667, 0.4267], ["C", 0.8333, 0.1667, 0.4267], ["Si", 1.0, 0.5, 0.3846], ["Si", 0.1667, 0.8333, 0.3846], ["Si", 0.0, 0.0, 0.3846], ["Si", 0.1667, 0.3333, 0.3846], ["Si", 0.3333, 0.6667, 0.3846], ["Si", 0.3333, 0.1667, 0.3846], ["Si", 0.5, 0.5, 0.3846], ["Si", 0.6667, 0.8333, 0.3846], ["Si", 0.5, 1.0, 0.3846], ["Si", 0.6667, 0.3333, 0.3846], ["Si", 0.8333, 0.6667, 0.3846], ["Si", 0.8333, 0.1667, 0.3846], ["C", 0.1667, 0.6667, 0.3706], ["C", 0.3333, 0.0, 0.3706], ["C", 0.1667, 0.1667, 0.3706], ["C", 0.3333, 0.5, 0.3706], ["C", 0.5, 0.8333, 0.3706], ["C", 0.5, 0.3333, 0.3706], ["C", 0.6667, 0.6667, 0.3706], ["C", 0.8333, 0.0, 0.3706], ["C", 0.6667, 0.1667, 0.3706], ["C", 0.8333, 0.5, 0.3706], ["C", 0.0, 0.8333, 0.3706], ["C", 0.0, 0.3333, 0.3706], ["H", 0.1667, 0.6667, 0.3469], ["H", 0.3333, 0.0, 0.3469], ["H", 0.1667, 0.1667, 0.3469], ["H", 0.3333, 0.5, 0.3469], ["H", 0.5, 0.8333, 0.3469], ["H", 0.5, 0.3333, 0.3469], ["H", 0.6667, 0.6667, 0.3469], ["H", 0.8333, 0.0, 0.3469], ["H", 0.6667, 0.1667, 0.3469], ["H", 0.8333, 0.5, 0.3469], ["H", 0.0, 0.8333, 0.3469], ["H", 0.0, 0.3333, 0.3469], ["Si", 0.0015, 0.5004, 0.0004], ["Si", 0.1748, 0.8431, 0.9971], ["Si", 0.9981, 0.9984, 0.0003], ["Si", 0.1598, 0.3275, 0.9962], ["Si", 0.3386, 0.6719, 0.0003], ["Si", 0.3372, 0.1712, 1.0], ["Si", 0.5013, 0.5047, 0.0013], ["Si", 0.6683, 0.8339, 0.9997], ["Si", 0.5026, 0.0053, 0.0029], ["Si", 0.666, 0.3393, 0.0011], ["Si", 0.8355, 0.6669, 0.0017], ["Si", 0.8315, 0.1705, 0.9976], ["C", 0.17, 0.6726, 0.0122], ["C", 0.334, 0.0044, 0.0147], ["C", 0.1666, 0.1677, 0.0123], ["C", 0.3287, 0.4984, 0.0124], ["C", 0.5038, 0.8367, 0.0149], ["C", 0.5004, 0.3376, 0.0144], ["C", 0.6688, 0.669, 0.0151], ["C", 0.8327, 0.0033, 0.013], ["C", 0.6691, 0.1735, 0.0143], ["C", 0.8348, 0.5009, 0.0145], ["C", 0.0045, 0.8352, 0.0134], ["C", 0.0008, 0.3329, 0.013], ["Si", 0.1674, 0.6684, 0.0552], ["Si", 0.3325, 0.0004, 0.0562], ["Si", 0.1664, 0.1673, 0.0553], ["Si", 0.3314, 0.4991, 0.0553], ["Si", 0.5011, 0.8337, 0.0563], ["Si", 0.5001, 0.3339, 0.0563], ["Si", 0.667, 0.6673, 0.0564], ["Si", 0.8328, 0.0008, 0.0554], ["Si", 0.6678, 0.1683, 0.0561], ["Si", 0.8333, 0.4997, 0.0563], ["Si", 0.0016, 0.8339, 0.0557], ["Si", 0.0004, 0.3327, 0.0553], ["C", 0.1667, 0.5, 0.0697], ["C", 0.3333, 0.8333, 0.0697], ["C", 0.1667, 1.0, 0.0697], ["C", 0.3333, 0.3333, 0.0697], ["C", 0.5, 0.6667, 0.0697], ["C", 0.5, 0.1667, 0.0697], ["C", 0.6667, 0.5, 0.0697], ["C", 0.8333, 0.8333, 0.0697], ["C", 0.6667, 1.0, 0.0697], ["C", 0.8333, 0.3333, 0.0697], ["C", 0.0, 0.6667, 0.0697], ["C", 0.0, 0.1667, 0.0697], ["Si", 0.1667, 0.5, 0.1118], ["Si", 0.3333, 0.8333, 0.1118], ["Si", 0.1667, 1.0, 0.1118], ["Si", 0.3333, 0.3333, 0.1118], ["Si", 0.5, 0.6667, 0.1118], ["Si", 0.5, 0.1667, 0.1118], ["Si", 0.6667, 0.5, 0.1118], ["Si", 0.8333, 0.8333, 0.1118], ["Si", 0.6667, 1.0, 0.1118], ["Si", 0.8333, 0.3333, 0.1118], ["Si", 0.0, 0.6667, 0.1118], ["Si", 0.0, 0.1667, 0.1118], ["C", 0.1667, 0.6667, 0.1257], ["C", 0.3333, 0.0, 0.1257], ["C", 0.1667, 0.1667, 0.1257], ["C", 0.3333, 0.5, 0.1257], ["C", 0.5, 0.8333, 0.1257], ["C", 0.5, 0.3333, 0.1257], ["C", 0.6667, 0.6667, 0.1257], ["C", 0.8333, 0.0, 0.1257], ["C", 0.6667, 0.1667, 0.1257], ["C", 0.8333, 0.5, 0.1257], ["C", 0.0, 0.8333, 0.1257], ["C", 0.0, 0.3333, 0.1257], ["Si", 0.1667, 0.6667, 0.1676], ["Si", 0.3333, 0.0, 0.1676], ["Si", 0.1667, 0.1667, 0.1676], ["Si", 0.3333, 0.5, 0.1676], ["Si", 0.5, 0.8333, 0.1676], ["Si", 0.5, 0.3333, 0.1676], ["Si", 0.6667, 0.6667, 0.1676], ["Si", 0.8333, 0.0, 0.1676], ["Si", 0.6667, 0.1667, 0.1676], ["Si", 0.8333, 0.5, 0.1676], ["Si", 0.0, 0.8333, 0.1676], ["Si", 0.0, 0.3333, 0.1676], ["C", 1.0, 0.5, 0.1815], ["C", 0.1667, 0.8333, 0.1815], ["C", 0.0, 0.0, 0.1815], ["C", 0.1667, 0.3333, 0.1815], ["C", 0.3333, 0.6667, 0.1815], ["C", 0.3333, 0.1667, 0.1815], ["C", 0.5, 0.5, 0.1815], ["C", 0.6667, 0.8333, 0.1815], ["C", 0.5, 1.0, 0.1815], ["C", 0.6667, 0.3333, 0.1815], ["C", 0.8333, 0.6667, 0.1815], ["C", 0.8333, 0.1667, 0.1815], ["Si", 1.0, 0.5, 0.2235], ["Si", 0.1667, 0.8333, 0.2235], ["Si", 0.0, 0.0, 0.2235], ["Si", 0.1667, 0.3333, 0.2235], ["Si", 0.3333, 0.6667, 0.2235], ["Si", 0.3333, 0.1667, 0.2235], ["Si", 0.5, 0.5, 0.2235], ["Si", 0.6667, 0.8333, 0.2235], ["Si", 0.5, 1.0, 0.2235], ["Si", 0.6667, 0.3333, 0.2235], ["Si", 0.8333, 0.6667, 0.2235], ["Si", 0.8333, 0.1667, 0.2235], ["C", 0.1667, 0.6667, 0.2375], ["C", 0.3333, 0.0, 0.2375], ["C", 0.1667, 0.1667, 0.2375], ["C", 0.3333, 0.5, 0.2375], ["C", 0.5, 0.8333, 0.2375], ["C", 0.5, 0.3333, 0.2375], ["C", 0.6667, 0.6667, 0.2375], ["C", 0.8333, 0.0, 0.2375], ["C", 0.6667, 0.1667, 0.2375], ["C", 0.8333, 0.5, 0.2375], ["C", 0.0, 0.8333, 0.2375], ["C", 0.0, 0.3333, 0.2375], ["H", 0.1667, 0.6667, 0.2612], ["H", 0.3333, 0.0, 0.2612], ["H", 0.1667, 0.1667, 0.2612], ["H", 0.3333, 0.5, 0.2612], ["H", 0.5, 0.8333, 0.2612], ["H", 0.5, 0.3333, 0.2612], ["H", 0.6667, 0.6667, 0.2612], ["H", 0.8333, 0.0, 0.2612], ["H", 0.6667, 0.1667, 0.2612], ["H", 0.8333, 0.5, 0.2612], ["H", 0.0, 0.8333, 0.2612], ["H", 0.0, 0.3333, 0.2612], ["N", 0.9279, 0.3522, 0.6936], ["Si", 0.3607, 0.3258, 0.8379], ["Si", 0.0387, 0.8859, 0.7652], ["N", 0.5527, 0.0629, 0.853], ["N", 0.8309, 0.7972, 0.9123], ["N", 0.4429, 0.5143, 0.8507], ["N", 0.5887, 0.8189, 0.7212], ["N", 0.1661, 0.0827, 0.9159], ["N", 0.034, 0.7731, 0.8807], ["N", 0.9815, 0.9789, 0.9625], ["N", 0.4531, 0.0555, 0.7381], ["N", 0.3562, 0.1885, 0.9615], ["N", 0.7613, 0.6654, 0.8177], ["Si", 0.3194, 0.5016, 0.6598], ["Si", 0.1055, 0.9582, 0.8709], ["N", 0.3947, 0.269, 0.7488], ["Si", 0.0614, 0.5437, 0.8194], ["N", 0.6744, 0.9157, 0.8775], ["N", 0.3711, 0.6984, 0.9623], ["Si", 0.8537, 0.8355, 0.6603], ["Si", 0.051, 0.1214, 0.9372], ["N", 0.2253, 0.0365, 0.7], ["N", 0.7615, 0.9446, 0.8148], ["Si", 0.727, 0.6385, 0.7794], ["N", 0.0152, 0.5334, 0.8566], ["Si", 0.9996, 0.4939, 0.893], ["Si", 0.1852, 0.0081, 0.6622], ["N", 0.3454, 0.5284, 0.7537], ["Si", 0.505, 0.6621, 0.9477], ["N", 0.3056, 0.5568, 0.6949], ["N", 0.0196, 0.9907, 0.6487], ["Si", 0.0529, 0.1721, 0.7434], ["N", 0.8434, 0.8314, 0.6985], ["Si", 0.2901, 0.1783, 0.7782], ["N", 0.0301, 0.903, 0.8045], ["N", 0.6888, 0.5889, 0.8757], ["Si", 0.5594, 0.404, 0.734], ["Si", 0.3038, 0.2148, 0.7147], ["N", 0.9946, 0.51, 0.6419], ["N", 0.8678, 0.6848, 0.6475], ["Si", 0.6555, 0.1381, 0.6581], ["N", 0.1478, 0.3609, 0.6471], ["N", 0.1453, 0.7285, 0.8183], ["N", 0.8819, 0.0902, 0.7266], ["Si", 0.5218, 0.6559, 0.7421], ["N", 0.4642, 0.6327, 0.9103], ["Si", 0.2459, 0.424, 0.7855], ["N", 0.1694, 0.8448, 0.6457], ["Si", 0.3366, 0.6865, 0.9001], ["N", 0.4982, 0.5053, 0.9627], ["Si", 0.8513, 0.518, 0.9478], ["N", 0.1683, 0.5725, 0.9143], ["Si", 0.9844, 0.391, 0.7632], ["N", 0.3493, 0.0625, 0.7987], ["N", 0.8321, 0.1993, 0.644], ["Si", 0.83, 0.1722, 0.9208], ["N", 0.9852, 0.4896, 0.9627], ["Si", 0.5088, 0.0307, 0.8926], ["N", 0.8394, 0.6617, 0.9633], ["Si", 0.5145, 0.5325, 0.8891], ["N", 0.4566, 0.4623, 0.6474], ["N", 0.4751, 0.3175, 0.6988], ["Si", 0.8279, 0.9301, 0.8891], ["N", 0.8027, 0.1761, 0.9601], ["Si", 0.749, 0.3529, 0.7784], ["Si", 0.7594, 0.9288, 0.7087], ["N", 0.3283, 0.1621, 0.6464], ["N", 0.942, 0.9443, 0.8595], ["N", 0.1609, 0.8486, 0.7515], ["Si", 0.6423, 0.1663, 0.9497], ["Si", 0.488, 0.3554, 0.9464], ["N", 0.2531, 0.1984, 0.8623], ["Si", 0.3281, 0.2018, 0.8949], ["N", 0.2187, 0.5195, 0.8134], ["N", 0.3005, 0.3114, 0.8022], ["N", 0.6019, 0.6971, 0.7763], ["N", 0.5054, 0.0137, 0.965], ["Si", 0.5197, 0.9395, 0.7253], ["N", 0.6103, 0.58, 0.7253], ["Si", 0.8176, 0.2092, 0.7162], ["Si", 0.6306, 0.9384, 0.844], ["Si", 0.8008, 0.6789, 0.7208], ["N", 0.1027, 0.6611, 0.6885], ["N", 0.4539, 0.3691, 0.9092], ["N", 0.2204, 0.8731, 0.9576], ["Si", 0.1883, 0.9044, 0.815], ["N", 0.6708, 0.8046, 0.9611], ["Si", 0.4914, 0.0528, 0.7744], ["Si", 0.2818, 0.7011, 0.6828], ["N", 0.8387, 0.5498, 0.7124], ["Si", 0.8764, 0.8753, 0.8242], ["N", 0.3355, 0.6666, 0.6472], ["N", 0.6589, 0.3455, 0.9589], ["Si", 0.4822, 0.3163, 0.6615], ["N", 0.4134, 0.8624, 0.9121], ["N", 0.8106, 0.2918, 0.7486], ["N", 0.873, 0.5355, 0.9108], ["Si", 0.3745, 0.8553, 0.9485], ["N", 0.6227, 0.1969, 0.7958], ["N", 0.1226, 0.3023, 0.956], ["Si", 0.5262, 0.1741, 0.8276], ["N", 0.6672, 0.0753, 0.6966], ["N", 0.497, 0.7952, 0.8231], ["N", 0.3004, 0.6996, 0.8645], ["Si", 0.1517, 0.7399, 0.8575], ["Si", 0.9804, 0.5245, 0.7104], ["N", 0.8636, 0.7599, 0.756], ["N", 0.9577, 0.3371, 0.9106], ["Si", 0.8329, 0.8135, 0.9491], ["Si", 0.9814, 0.3548, 0.6581], ["N", 0.9271, 0.4442, 0.794], ["Si", 0.6069, 0.8433, 0.7923], ["N", 0.1202, 0.0755, 0.7599], ["N", 0.2339, 0.9388, 0.8519], ["N", 0.1801, 0.28, 0.7167], ["Si", 0.2754, 0.0357, 0.9378], ["N", 0.6615, 0.1432, 0.9129], ["N", 0.0756, 0.3013, 0.7704], ["N", 0.9088, 0.074, 0.9135], ["N", 0.6284, 0.2952, 0.6482], ["N", 0.5445, 0.9278, 0.7684], ["Si", 0.2208, 0.4594, 0.7252], ["Si", 0.2772, 0.9343, 0.7238], ["Si", 0.8586, 0.6718, 0.8936], ["Si", 0.3616, 0.638, 0.8364], ["N", 0.6734, 0.4574, 0.7685], ["N", 0.0917, 0.5077, 0.7368], ["N", 0.3618, 0.8521, 0.7043], ["N", 0.5353, 0.3396, 0.8367], ["Si", 0.0216, 0.6722, 0.6571], ["Si", 0.0782, 0.4287, 0.9387], ["N", 0.7117, 0.845, 0.6476], ["Si", 0.636, 0.5339, 0.8404], ["N", 0.3916, 0.088, 0.9066]]}, "structure_after_r2scan": {"lattice_angstrom": [[9.228, 5.328, 0.0], [-9.228, 5.328, 0.0], [0.0, 0.0, 45.062]], "sites_fractional": [["Si", 0.9979, 0.5012, 0.6046], ["Si", 0.1684, 0.837, 0.6072], ["Si", 0.0023, 0.0003, 0.6097], ["Si", 0.1605, 0.3346, 0.6084], ["Si", 0.3324, 0.6704, 0.6087], ["Si", 0.3306, 0.1657, 0.6079], ["Si", 0.4923, 0.496, 0.6091], ["Si", 0.6722, 0.8338, 0.6107], ["Si", 0.5092, 0.0045, 0.6102], ["Si", 0.6616, 0.33, 0.6086], ["Si", 0.8353, 0.6662, 0.6085], ["Si", 0.832, 0.1694, 0.6059], ["C", 0.1677, 0.6705, 0.5933], ["C", 0.3379, 0.002, 0.5948], ["C", 0.1651, 0.1681, 0.595], ["C", 0.3305, 0.5016, 0.5944], ["C", 0.5042, 0.8347, 0.596], ["C", 0.4974, 0.3332, 0.5943], ["C", 0.6646, 0.6628, 0.5959], ["C", 0.8363, 0.0022, 0.5948], ["C", 0.6662, 0.1688, 0.5926], ["C", 0.8278, 0.4982, 0.5937], ["C", 0.9999, 0.8346, 0.5933], ["C", 0.9989, 0.334, 0.5924], ["Si", 0.1674, 0.6678, 0.5519], ["Si", 0.3348, 0.0002, 0.5526], ["Si", 0.1658, 0.1667, 0.5527], ["Si", 0.3329, 0.5003, 0.5526], ["Si", 0.5012, 0.8341, 0.5532], ["Si", 0.5, 0.3336, 0.5524], ["Si", 0.6661, 0.666, 0.5531], ["Si", 0.8337, 0.9996, 0.5527], ["Si", 0.666, 0.1666, 0.5517], ["Si", 0.8311, 0.4993, 0.5521], ["Si", 0.9996, 0.8336, 0.5522], ["Si", 1.0, 0.3331, 0.5514], ["C", 0.1667, 0.5, 0.5384], ["C", 0.3333, 0.8333, 0.5384], ["C", 0.1667, 1.0, 0.5384], ["C", 0.3333, 0.3333, 0.5384], ["C", 0.5, 0.6667, 0.5384], ["C", 0.5, 0.1667, 0.5384], ["C", 0.6667, 0.5, 0.5384], ["C", 0.8333, 0.8333, 0.5384], ["C", 0.6667, 1.0, 0.5384], ["C", 0.8333, 0.3333, 0.5384], ["C", 0.0, 0.6667, 0.5384], ["C", 0.0, 0.1667, 0.5384], ["Si", 0.1667, 0.5, 0.4964], ["Si", 0.3333, 0.8333, 0.4964], ["Si", 0.1667, 1.0, 0.4964], ["Si", 0.3333, 0.3333, 0.4964], ["Si", 0.5, 0.6667, 0.4964], ["Si", 0.5, 0.1667, 0.4964], ["Si", 0.6667, 0.5, 0.4964], ["Si", 0.8333, 0.8333, 0.4964], ["Si", 0.6667, 1.0, 0.4964], ["Si", 0.8333, 0.3333, 0.4964], ["Si", 0.0, 0.6667, 0.4964], ["Si", 0.0, 0.1667, 0.4964], ["C", 0.1667, 0.6667, 0.4824], ["C", 0.3333, 0.0, 0.4824], ["C", 0.1667, 0.1667, 0.4824], ["C", 0.3333, 0.5, 0.4824], ["C", 0.5, 0.8333, 0.4824], ["C", 0.5, 0.3333, 0.4824], ["C", 0.6667, 0.6667, 0.4824], ["C", 0.8333, 0.0, 0.4824], ["C", 0.6667, 0.1667, 0.4824], ["C", 0.8333, 0.5, 0.4824], ["C", 0.0, 0.8333, 0.4824], ["C", 0.0, 0.3333, 0.4824], ["Si", 0.1667, 0.6667, 0.4405], ["Si", 0.3333, 0.0, 0.4405], ["Si", 0.1667, 0.1667, 0.4405], ["Si", 0.3333, 0.5, 0.4405], ["Si", 0.5, 0.8333, 0.4405], ["Si", 0.5, 0.3333, 0.4405], ["Si", 0.6667, 0.6667, 0.4405], ["Si", 0.8333, 0.0, 0.4405], ["Si", 0.6667, 0.1667, 0.4405], ["Si", 0.8333, 0.5, 0.4405], ["Si", 0.0, 0.8333, 0.4405], ["Si", 0.0, 0.3333, 0.4405], ["C", 1.0, 0.5, 0.4267], ["C", 0.1667, 0.8333, 0.4267], ["C", 0.0, 0.0, 0.4267], ["C", 0.1667, 0.3333, 0.4267], ["C", 0.3333, 0.6667, 0.4267], ["C", 0.3333, 0.1667, 0.4267], ["C", 0.5, 0.5, 0.4267], ["C", 0.6667, 0.8333, 0.4267], ["C", 0.5, 1.0, 0.4267], ["C", 0.6667, 0.3333, 0.4267], ["C", 0.8333, 0.6667, 0.4267], ["C", 0.8333, 0.1667, 0.4267], ["Si", 1.0, 0.5, 0.3846], ["Si", 0.1667, 0.8333, 0.3846], ["Si", 0.0, 0.0, 0.3846], ["Si", 0.1667, 0.3333, 0.3846], ["Si", 0.3333, 0.6667, 0.3846], ["Si", 0.3333, 0.1667, 0.3846], ["Si", 0.5, 0.5, 0.3846], ["Si", 0.6667, 0.8333, 0.3846], ["Si", 0.5, 1.0, 0.3846], ["Si", 0.6667, 0.3333, 0.3846], ["Si", 0.8333, 0.6667, 0.3846], ["Si", 0.8333, 0.1667, 0.3846], ["C", 0.1667, 0.6667, 0.3706], ["C", 0.3333, 0.0, 0.3706], ["C", 0.1667, 0.1667, 0.3706], ["C", 0.3333, 0.5, 0.3706], ["C", 0.5, 0.8333, 0.3706], ["C", 0.5, 0.3333, 0.3706], ["C", 0.6667, 0.6667, 0.3706], ["C", 0.8333, 0.0, 0.3706], ["C", 0.6667, 0.1667, 0.3706], ["C", 0.8333, 0.5, 0.3706], ["C", 0.0, 0.8333, 0.3706], ["C", 0.0, 0.3333, 0.3706], ["H", 0.1667, 0.6667, 0.3469], ["H", 0.3333, 0.0, 0.3469], ["H", 0.1667, 0.1667, 0.3469], ["H", 0.3333, 0.5, 0.3469], ["H", 0.5, 0.8333, 0.3469], ["H", 0.5, 0.3333, 0.3469], ["H", 0.6667, 0.6667, 0.3469], ["H", 0.8333, 0.0, 0.3469], ["H", 0.6667, 0.1667, 0.3469], ["H", 0.8333, 0.5, 0.3469], ["H", 0.0, 0.8333, 0.3469], ["H", 0.0, 0.3333, 0.3469], ["Si", 0.9988, 0.4965, 0.0006], ["Si", 0.1728, 0.8387, 0.9976], ["Si", 0.9952, 0.9937, 0.0005], ["Si", 0.157, 0.3235, 0.9967], ["Si", 0.3366, 0.6674, 0.0005], ["Si", 0.3358, 0.1676, 0.0007], ["Si", 0.4996, 0.5006, 0.0014], ["Si", 0.6664, 0.8297, 0.9996], ["Si", 0.4999, 0.0006, 0.0029], ["Si", 0.6639, 0.335, 0.0012], ["Si", 0.8335, 0.6624, 0.0018], ["Si", 0.8289, 0.166, 0.9978], ["C", 0.1679, 0.6682, 0.0124], ["C", 0.3326, 0.0008, 0.0151], ["C", 0.1646, 0.1636, 0.0126], ["C", 0.3277, 0.495, 0.0127], ["C", 0.502, 0.8332, 0.015], ["C", 0.4994, 0.3347, 0.0148], ["C", 0.6671, 0.6655, 0.0152], ["C", 0.8308, 0.9999, 0.0133], ["C", 0.6667, 0.1695, 0.0143], ["C", 0.8326, 0.497, 0.0147], ["C", 0.0022, 0.8311, 0.0138], ["C", 0.9983, 0.3297, 0.0134], ["Si", 0.1671, 0.6677, 0.0553], ["Si", 0.3322, 0.9998, 0.0563], ["Si", 0.1659, 0.1665, 0.0553], ["Si", 0.3312, 0.4985, 0.0554], ["Si", 0.501, 0.8333, 0.0563], ["Si", 0.5001, 0.3336, 0.0564], ["Si", 0.6667, 0.6667, 0.0564], ["Si", 0.8323, 0.0001, 0.0554], ["Si", 0.6673, 0.1677, 0.0561], ["Si", 0.8329, 0.4991, 0.0564], ["Si", 0.0012, 0.8331, 0.0557], ["Si", 0.9999, 0.3321, 0.0554], ["C", 0.1667, 0.5, 0.0697], ["C", 0.3333, 0.8333, 0.0697], ["C", 0.1667, 1.0, 0.0697], ["C", 0.3333, 0.3333, 0.0697], ["C", 0.5, 0.6667, 0.0697], ["C", 0.5, 0.1667, 0.0697], ["C", 0.6667, 0.5, 0.0697], ["C", 0.8333, 0.8333, 0.0697], ["C", 0.6667, 1.0, 0.0697], ["C", 0.8333, 0.3333, 0.0697], ["C", 0.0, 0.6667, 0.0697], ["C", 0.0, 0.1667, 0.0697], ["Si", 0.1667, 0.5, 0.1118], ["Si", 0.3333, 0.8333, 0.1118], ["Si", 0.1667, 1.0, 0.1118], ["Si", 0.3333, 0.3333, 0.1118], ["Si", 0.5, 0.6667, 0.1118], ["Si", 0.5, 0.1667, 0.1118], ["Si", 0.6667, 0.5, 0.1118], ["Si", 0.8333, 0.8333, 0.1118], ["Si", 0.6667, 1.0, 0.1118], ["Si", 0.8333, 0.3333, 0.1118], ["Si", 0.0, 0.6667, 0.1118], ["Si", 0.0, 0.1667, 0.1118], ["C", 0.1667, 0.6667, 0.1257], ["C", 0.3333, 0.0, 0.1257], ["C", 0.1667, 0.1667, 0.1257], ["C", 0.3333, 0.5, 0.1257], ["C", 0.5, 0.8333, 0.1257], ["C", 0.5, 0.3333, 0.1257], ["C", 0.6667, 0.6667, 0.1257], ["C", 0.8333, 0.0, 0.1257], ["C", 0.6667, 0.1667, 0.1257], ["C", 0.8333, 0.5, 0.1257], ["C", 0.0, 0.8333, 0.1257], ["C", 0.0, 0.3333, 0.1257], ["Si", 0.1667, 0.6667, 0.1676], ["Si", 0.3333, 0.0, 0.1676], ["Si", 0.1667, 0.1667, 0.1676], ["Si", 0.3333, 0.5, 0.1676], ["Si", 0.5, 0.8333, 0.1676], ["Si", 0.5, 0.3333, 0.1676], ["Si", 0.6667, 0.6667, 0.1676], ["Si", 0.8333, 0.0, 0.1676], ["Si", 0.6667, 0.1667, 0.1676], ["Si", 0.8333, 0.5, 0.1676], ["Si", 0.0, 0.8333, 0.1676], ["Si", 0.0, 0.3333, 0.1676], ["C", 1.0, 0.5, 0.1815], ["C", 0.1667, 0.8333, 0.1815], ["C", 0.0, 0.0, 0.1815], ["C", 0.1667, 0.3333, 0.1815], ["C", 0.3333, 0.6667, 0.1815], ["C", 0.3333, 0.1667, 0.1815], ["C", 0.5, 0.5, 0.1815], ["C", 0.6667, 0.8333, 0.1815], ["C", 0.5, 1.0, 0.1815], ["C", 0.6667, 0.3333, 0.1815], ["C", 0.8333, 0.6667, 0.1815], ["C", 0.8333, 0.1667, 0.1815], ["Si", 1.0, 0.5, 0.2235], ["Si", 0.1667, 0.8333, 0.2235], ["Si", 0.0, 0.0, 0.2235], ["Si", 0.1667, 0.3333, 0.2235], ["Si", 0.3333, 0.6667, 0.2235], ["Si", 0.3333, 0.1667, 0.2235], ["Si", 0.5, 0.5, 0.2235], ["Si", 0.6667, 0.8333, 0.2235], ["Si", 0.5, 1.0, 0.2235], ["Si", 0.6667, 0.3333, 0.2235], ["Si", 0.8333, 0.6667, 0.2235], ["Si", 0.8333, 0.1667, 0.2235], ["C", 0.1667, 0.6667, 0.2375], ["C", 0.3333, 0.0, 0.2375], ["C", 0.1667, 0.1667, 0.2375], ["C", 0.3333, 0.5, 0.2375], ["C", 0.5, 0.8333, 0.2375], ["C", 0.5, 0.3333, 0.2375], ["C", 0.6667, 0.6667, 0.2375], ["C", 0.8333, 0.0, 0.2375], ["C", 0.6667, 0.1667, 0.2375], ["C", 0.8333, 0.5, 0.2375], ["C", 0.0, 0.8333, 0.2375], ["C", 0.0, 0.3333, 0.2375], ["H", 0.1667, 0.6667, 0.2612], ["H", 0.3333, 0.0, 0.2612], ["H", 0.1667, 0.1667, 0.2612], ["H", 0.3333, 0.5, 0.2612], ["H", 0.5, 0.8333, 0.2612], ["H", 0.5, 0.3333, 0.2612], ["H", 0.6667, 0.6667, 0.2612], ["H", 0.8333, 0.0, 0.2612], ["H", 0.6667, 0.1667, 0.2612], ["H", 0.8333, 0.5, 0.2612], ["H", 0.0, 0.8333, 0.2612], ["H", 0.0, 0.3333, 0.2612], ["N", 0.9251, 0.343, 0.6933], ["Si", 0.348, 0.3018, 0.8383], ["Si", 0.0264, 0.8708, 0.7649], ["N", 0.5443, 0.0438, 0.8533], ["N", 0.8278, 0.7881, 0.9121], ["N", 0.4265, 0.4877, 0.8519], ["N", 0.5822, 0.82, 0.7221], ["N", 0.1672, 0.0827, 0.9188], ["N", 0.0306, 0.7634, 0.8802], ["N", 0.9753, 0.9705, 0.9629], ["N", 0.4429, 0.0258, 0.7385], ["N", 0.3588, 0.1827, 0.9626], ["N", 0.7514, 0.6448, 0.818], ["Si", 0.3128, 0.4923, 0.6597], ["Si", 0.105, 0.9473, 0.8681], ["N", 0.3856, 0.248, 0.7485], ["Si", 0.0489, 0.522, 0.8196], ["N", 0.6725, 0.908, 0.8797], ["N", 0.3691, 0.6921, 0.9625], ["Si", 0.8506, 0.8291, 0.6604], ["Si", 0.0473, 0.1151, 0.9382], ["N", 0.2177, 0.0246, 0.6998], ["N", 0.7522, 0.9226, 0.8171], ["Si", 0.7162, 0.6197, 0.7798], ["N", 0.0036, 0.5169, 0.8568], ["Si", 0.992, 0.4831, 0.8933], ["Si", 0.1802, 0.0007, 0.6618], ["N", 0.3352, 0.5135, 0.7546], ["Si", 0.5016, 0.655, 0.9474], ["N", 0.2949, 0.5471, 0.6949], ["N", 0.014, 0.9841, 0.649], ["Si", 0.0451, 0.1603, 0.7429], ["N", 0.836, 0.8145, 0.699], ["Si", 0.2801, 0.1584, 0.778], ["N", 0.0202, 0.8828, 0.804], ["N", 0.6794, 0.5745, 0.876], ["Si", 0.5476, 0.3922, 0.7341], ["Si", 0.2958, 0.2027, 0.7142], ["N", 0.9905, 0.5041, 0.642], ["N", 0.8621, 0.6789, 0.6474], ["Si", 0.6507, 0.1441, 0.6563], ["N", 0.1427, 0.3535, 0.6468], ["N", 0.1333, 0.7059, 0.8176], ["N", 0.8725, 0.0797, 0.726], ["Si", 0.5103, 0.6468, 0.7431], ["N", 0.457, 0.6205, 0.9103], ["Si", 0.2345, 0.4052, 0.7861], ["N", 0.1634, 0.8375, 0.6459], ["Si", 0.3278, 0.6732, 0.9004], ["N", 0.4951, 0.4987, 0.9628], ["Si", 0.8458, 0.5104, 0.9478], ["N", 0.1606, 0.5603, 0.915], ["Si", 0.9728, 0.3738, 0.7633], ["N", 0.3372, 0.0412, 0.7973], ["N", 0.8262, 0.1961, 0.6434], ["Si", 0.8234, 0.1605, 0.9208], ["N", 0.9784, 0.4812, 0.963], ["Si", 0.502, 0.0171, 0.8928], ["N", 0.8359, 0.6548, 0.9634], ["Si", 0.5053, 0.5173, 0.8894], ["N", 0.4511, 0.4564, 0.6473], ["N", 0.4677, 0.3079, 0.6988], ["Si", 0.8285, 0.9233, 0.8894], ["N", 0.797, 0.168, 0.9603], ["Si", 0.7368, 0.3347, 0.7781], ["Si", 0.7608, 0.909, 0.713], ["N", 0.3253, 0.1552, 0.6465], ["N", 0.9386, 0.9318, 0.8593], ["N", 0.1505, 0.8336, 0.7507], ["Si", 0.6374, 0.1584, 0.9498], ["Si", 0.4848, 0.3478, 0.9469], ["N", 0.2404, 0.1717, 0.8632], ["Si", 0.3198, 0.1871, 0.896], ["N", 0.2054, 0.4958, 0.8147], ["N", 0.2891, 0.29, 0.8025], ["N", 0.5949, 0.6824, 0.7769], ["N", 0.5015, 0.0056, 0.965], ["Si", 0.5152, 0.9411, 0.7158], ["N", 0.5979, 0.5697, 0.7255], ["Si", 0.8084, 0.2009, 0.715], ["Si", 0.622, 0.9177, 0.8461], ["Si", 0.7879, 0.6591, 0.7205], ["N", 0.0927, 0.6513, 0.6889], ["N", 0.4469, 0.3562, 0.9097], ["N", 0.2177, 0.8667, 0.9584], ["Si", 0.1794, 0.8815, 0.8133], ["N", 0.6673, 0.797, 0.9611], ["Si", 0.4837, 0.0275, 0.7753], ["Si", 0.2692, 0.6873, 0.681], ["N", 0.8262, 0.5307, 0.7127], ["Si", 0.8687, 0.8564, 0.8248], ["N", 0.3291, 0.6566, 0.6468], ["N", 0.6564, 0.3401, 0.9591], ["Si", 0.4764, 0.3123, 0.6613], ["N", 0.407, 0.8497, 0.9122], ["N", 0.7996, 0.2761, 0.7481], ["N", 0.8675, 0.5277, 0.9109], ["Si", 0.3702, 0.8467, 0.9485], ["N", 0.6099, 0.1812, 0.7955], ["N", 0.1154, 0.2949, 0.957], ["Si", 0.5164, 0.1535, 0.8278], ["N", 0.6533, 0.0861, 0.6943], ["N", 0.4928, 0.7629, 0.8274], ["N", 0.2862, 0.6793, 0.865], ["Si", 0.1427, 0.7229, 0.8568], ["Si", 0.9719, 0.5113, 0.7105], ["N", 0.8523, 0.7423, 0.7557], ["N", 0.9484, 0.3271, 0.9112], ["Si", 0.8293, 0.8059, 0.9488], ["Si", 0.9775, 0.3479, 0.6574], ["N", 0.9134, 0.4238, 0.7942], ["Si", 0.5959, 0.8191, 0.796], ["N", 0.1078, 0.0587, 0.7595], ["N", 0.2299, 0.921, 0.8498], ["N", 0.1739, 0.2692, 0.7169], ["Si", 0.2729, 0.0299, 0.939], ["N", 0.6544, 0.1308, 0.9132], ["N", 0.0647, 0.2844, 0.7704], ["N", 0.9079, 0.0673, 0.9139], ["N", 0.6258, 0.2995, 0.6475], ["N", 0.5354, 0.9069, 0.7758], ["Si", 0.2128, 0.4488, 0.7255], ["Si", 0.2653, 0.9172, 0.7222], ["Si", 0.8538, 0.6627, 0.893], ["Si", 0.3468, 0.6104, 0.8382], ["N", 0.6623, 0.441, 0.768], ["N", 0.0812, 0.494, 0.7373], ["N", 0.3509, 0.8452, 0.6998], ["N", 0.5226, 0.3173, 0.8376], ["Si", 0.0146, 0.6649, 0.6571], ["Si", 0.0688, 0.4178, 0.9392], ["N", 0.7082, 0.8402, 0.6475], ["Si", 0.6256, 0.5132, 0.8409], ["N", 0.3836, 0.0737, 0.907]]}, "definitions": "The barrier for holes is the channel's valence edge less the insulator's, and that for electrons is the insulator's conduction edge less the channel's. By our own rule, the glass's valence edge passes over one filled level for every 20 anions, which in oxides usually puts it 0.2 to 0.7 eV under the highest, and with nitrogen can put it further. Its conduction edge passes over up to as many empty levels that are spread over fewer than ten atoms.", "run_times": ["r²SCAN and HSE06 on the channel's crystal (8 atoms): 8 s on 16 vCPUs (Intel Xeon).", "melt, quench and vibrations of the glass with PET-MAD, 6 runs (133 atoms): 1,193 to 2,616 s each on 4 vCPUs (AMD EPYC, Intel Xeon).", "r²SCAN relaxation of the glass in the DFT code, 4 runs (133 atoms): 79 to 290 s each on 16 vCPUs (AMD EPYC, Intel Xeon).", "levels of the glass in the DFT code, once with HSE06 and twice with dielectric-dependent PBE0, 4 runs (133 atoms): 159 to 554 s each on 16 vCPUs (AMD EPYC).", "r²SCAN relaxation of the glass in the DFT code, with no result, 2 runs: 426 to 489 s each on 16 vCPUs (AMD EPYC, Intel Xeon).", "melt and quench of the insulator on the channel with PET-MAD, 10 runs (302 atoms): 826 to 3,247 s each on 16 vCPUs (AMD EPYC, Intel Xeon).", "r²SCAN relaxation of the stack in the DFT code, 10 runs (398 atoms): 139 to 497 s each on 16 vCPUs (AMD EPYC, Intel Xeon)."]}